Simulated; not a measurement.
{"film": "amorphous In–Ga–Zn oxide (In:Ga:Zn = 3:1:2)", "defect": "none", "method": "Plane-wave PAW DFT in VASP 6.6.1, with the potentials In_d, Ga_d_GW, Zn, O and H, at 450 eV, in a periodic amorphous cell of about 72 metal atoms, made self-consistent at the one k-point (¼, ¼, ¼). Each run begins with a rough one in PBEsol, which in a charged cell gives a BRMIX warning, as it starts from neutral atoms. Every run is a single point at a structure that r²SCAN relaxed in our DFT code, in a cell that a learned potential had quenched. r²SCAN and LAK are meta-GGAs, and HSE06 is a screened hybrid. A quadrupole coupling, as NMR sees it, is C_Q = eQV_zz/h, where V_zz is the largest principal value in size of the electric field gradient at the nucleus, with the atoms at rest and no spin. η is that tensor's asymmetry, from 0 to 1, and near 1 the sign of C_Q means little. Q is 2.85783 for ²H, −25.58 for ¹⁷O, 772 for ¹¹⁵In, 107 for ⁷¹Ga and 122 for ⁶⁷Zn, in mb (Pyykkö, Mol. Phys. 116, 1328, 2018), the last good to 8%. The cores are frozen, so their polarisation is left out. Semicore r²SCAN frees the s and p shells under the metals' d shells, with their _sv_GW potentials at 520 eV. In, Ga and Zn count as bonded to O within 2.65, 2.35 and 2.5 Å, and to H within 2.45, 2.2 and 2.25, and H to O within 1.3.", "film's_making": "The film is modelled by 7 cubic, periodic and stoichiometric cells of 168 atoms, with no surface and no hydrogen of their own. A learned potential cooled each from a melt, at 10 K/ps from 1,900 to 700 K, at no pressure. 1 more of this film's cells was dropped for beginning to crystallise. r²SCAN relaxed the cells to zero pressure, though a cube keeps a shear stress of about 1 GPa, and aged them: it put a vacancy (neutral, and +2) or a proton at each O, or a hydride beside each metal atom, relaxed, undid that and relaxed again, and kept any form that was over 0.04 eV lower with no O–O or metal–metal bond. A wider search can still find lower ones. A sputtered or ALD film isn't made so, and its structure may differ.", "known_errors": "Against PySCF's r²SCAN with all electrons in 11 small molecules, the gradients at In, Ga and Zn were on average 10 to 12% too small with the usual potentials, and 2 to 4% with semicore ones, which free the next s and p shells. With either they were about 4% too small at O, and 3% too large at H. In four cells of amorphous InGaZnO₄, semicore potentials raised In's by 10%, Ga's by 9% and Zn's by 4%. No value here is corrected for that. In five defects' cells with the usual potentials, a cutoff of 600 eV or four k-points moved an element's in r²SCAN by under 1% on average. No larger cell was tried, and no second code has repeated a film.", "lab_check": "Against seven measured couplings of Zn, Ga and O in crystalline oxides and hydroxides, r²SCAN's median miss was 20%, which misses our bar of 15%, LAK's 20% and HSE06's 18%. r²SCAN's were 20 to 26% too small at three Ga, 43% at the one Zn, and up to 17% too large at three O. With semicore potentials, which we tried afterwards, its median miss was 18%. We found none at In or H, or in a film.", "series": "Quadrupole couplings: perfect cells of amorphous In–Ga–Zn oxide (In:Ga:Zn = 3:1:2)", "cell": {"name": "cell 2", "atoms": "In36 Ga12 Zn24 O96", "side_Å": 12.87, "film's_density_g/cm³": 6.19}, "¹¹⁵In": {"columns": "the atom (and its neighbours), its shortest and longest bonds in Å, C_Q in MHz in r²SCAN, LAK, HSE06 and semicore r²SCAN, and η in r²SCAN", "rows": ["0 (6 O) 2.08 2.48 -182 -181 -193 -195 0.84", "1 (6 O) 2.12 2.38 205 204 215 219 0.47", "2 (6 O) 2.13 2.35 -143 -142 -153 -159 0.41", "3 (6 O) 2.06 2.28 186 183 195 187 0.70", "4 (5 O) 2.01 2.22 -262 -259 -276 -276 0.20", "5 (5 O) 2.07 2.23 327 326 344 349 0.46", "6 (5 O) 2.07 2.42 -260 -259 -275 -278 0.65", "7 (5 O) 2.07 2.23 -246 -244 -261 -266 0.71", "8 (5 O) 2.16 2.36 122 119 129 147 0.48", "9 (5 O) 2.04 2.33 -110 -110 -117 -121 0.94", "10 (5 O) 2.04 2.29 212 210 223 226 0.83", "11 (6 O) 2.10 2.45 -245 -244 -257 -265 0.37", "12 (5 O) 2.07 2.16 -168 -165 -177 -178 0.76", "13 (5 O) 2.01 2.59 -321 -317 -344 -341 0.64", "14 (5 O) 2.04 2.17 -183 -183 -193 -197 0.43", "15 (6 O) 2.18 2.26 101 101 108 116 0.52", "16 (5 O) 2.04 2.27 168 168 178 -175 0.90", "17 (6 O) 2.09 2.22 -143 -142 -152 -164 0.35", "18 (6 O) 2.10 2.37 -251 -251 -265 -260 0.63", "19 (6 O) 2.12 2.26 115 114 122 129 0.78", "20 (5 O) 2.07 2.54 199 197 211 225 0.80", "21 (5 O) 2.10 2.23 -172 -169 -181 -186 0.84", "22 (5 O) 2.09 2.24 189 188 201 217 0.75", "23 (5 O) 2.07 2.26 230 227 241 263 0.48", "24 (6 O) 2.13 2.24 61 60 65 68 0.32", "25 (5 O) 2.08 2.32 393 389 411 427 0.32", "26 (6 O) 2.14 2.24 137 135 145 160 0.77", "27 (6 O) 2.14 2.45 221 218 229 236 0.62", "28 (6 O) 2.18 2.30 -67 -66 -71 -84 0.45", "29 (5 O) 2.09 2.31 -207 -206 -222 -225 0.62", "30 (4 O) 2.06 2.13 -208 -207 -220 -229 0.51", "31 (6 O) 2.05 2.36 -232 -232 -245 -239 0.82", "32 (6 O) 2.13 2.27 -141 -139 -149 -163 0.23", "33 (6 O) 2.08 2.37 177 177 185 186 0.33", "34 (6 O) 2.05 2.30 -238 -237 -249 -248 0.10", "35 (6 O) 2.09 2.26 122 121 129 131 0.95"], "mean_size_of_C_Q_MHz": {"all": {"r²SCAN": 193, "LAK": 191, "HSE06": 204, "semicore r²SCAN": 209}, "the 17 with 5 O": {"r²SCAN": 222, "LAK": 220, "HSE06": 234, "semicore r²SCAN": 241}, "the 18 with 6 O": {"r²SCAN": 165, "LAK": 164, "HSE06": 174, "semicore r²SCAN": 178}}}, "⁷¹Ga": {"columns": "the atom (and its neighbours), its shortest and longest bonds in Å, C_Q in MHz in r²SCAN, LAK, HSE06 and semicore r²SCAN, and η in r²SCAN", "rows": ["36 (5 O) 1.81 2.11 -24.3 -24.6 -25.1 -25.9 0.43", "37 (4 O) 1.82 1.88 12.7 12.8 13.4 13.9 0.67", "38 (4 O) 1.84 1.91 28.4 28.4 29.1 31.0 0.57", "39 (5 O) 1.84 2.10 12.1 12.5 12.6 12.6 0.71", "40 (5 O) 1.90 2.16 -13.5 -13.6 -14.0 -14.2 0.76", "41 (4 O) 1.84 1.89 27.6 27.5 28.4 30.2 0.11", "42 (6 O) 1.94 2.15 18.5 18.8 19.1 20.0 0.29", "43 (4 O) 1.82 1.93 21.4 21.5 22.3 23.2 0.41", "44 (4 O) 1.82 1.88 11.2 11.2 11.5 12.5 0.41", "45 (5 O) 1.86 2.28 -17.0 -17.2 -17.8 -17.8 0.45", "46 (5 O) 1.90 2.02 12.5 12.7 12.8 13.9 0.57", "47 (4 O) 1.82 1.90 10.1 10.1 10.5 11.3 0.70"], "mean_size_of_C_Q_MHz": {"all": {"r²SCAN": 17.5, "LAK": 17.6, "HSE06": 18.1, "semicore r²SCAN": 18.9}, "the 6 with 4 O": {"r²SCAN": 18.6, "LAK": 18.6, "HSE06": 19.2, "semicore r²SCAN": 20.3}, "the 5 with 5 O": {"r²SCAN": 15.9, "LAK": 16.1, "HSE06": 16.5, "semicore r²SCAN": 16.9}}}, "⁶⁷Zn": {"columns": "the atom (and its neighbours), its shortest and longest bonds in Å, C_Q in MHz in r²SCAN, LAK, HSE06 and semicore r²SCAN, and η in r²SCAN", "rows": ["48 (4 O) 1.88 2.05 -21.9 -22.2 -22.9 -22.4 0.86", "49 (4 O) 1.91 2.07 -26.7 -27.0 -27.7 -27.2 0.62", "50 (4 O) 1.97 2.05 16.3 16.7 16.6 17.2 0.86", "51 (4 O) 1.91 2.06 25.3 25.7 25.8 26.2 0.42", "52 (4 O) 1.87 2.02 -30.4 -30.5 -31.6 -30.5 0.87", "53 (4 O) 1.89 2.02 17.6 18.0 18.0 17.7 0.25", "54 (4 O) 1.88 2.22 -29.8 -30.0 -31.2 -30.9 0.91", "55 (4 O) 1.91 2.15 27.4 27.8 28.1 28.2 0.84", "56 (4 O) 1.92 2.03 -15.8 -16.0 -16.4 -16.3 0.71", "57 (5 O) 2.01 2.31 22.2 22.7 22.3 22.8 0.46", "58 (4 O) 1.93 2.03 -14.0 -14.3 -14.6 -12.7 0.89", "59 (4 O) 1.89 2.08 -23.3 -23.6 -24.3 -24.3 0.77", "60 (4 O) 1.94 2.01 13.8 14.2 14.1 -14.0 0.86", "61 (4 O) 1.98 2.01 -15.5 -15.8 -16.3 -16.9 0.16", "62 (4 O) 1.92 2.00 10.0 10.3 10.2 10.3 0.80", "63 (4 O) 1.92 2.02 11.1 11.2 11.4 11.0 0.29", "64 (4 O) 1.93 2.12 19.6 20.2 20.1 -20.4 0.93", "65 (4 O) 1.94 2.00 30.2 30.8 30.5 31.4 0.22", "66 (5 O) 1.89 2.40 -26.9 -27.4 -28.2 -28.1 0.37", "67 (5 O) 1.99 2.17 6.5 6.7 6.8 7.1 0.72", "68 (5 O) 1.94 2.29 25.9 26.4 26.6 26.8 0.69", "69 (4 O) 1.91 1.99 -19.3 -19.6 -20.1 -19.7 0.59", "70 (4 O) 1.94 2.00 6.0 6.2 6.2 6.6 0.34", "71 (4 O) 1.90 2.02 -14.7 -14.9 -14.9 15.5 0.96"], "mean_size_of_C_Q_MHz": {"all": {"r²SCAN": 19.6, "LAK": 19.9, "HSE06": 20.2, "semicore r²SCAN": 20.2}, "the 20 with 4 O": {"r²SCAN": 19.4, "LAK": 19.8, "HSE06": 20.1, "semicore r²SCAN": 20.0}, "the 4 with 5 O": {"r²SCAN": 20.4, "LAK": 20.8, "HSE06": 21.0, "semicore r²SCAN": 21.2}}}, "¹⁷O": {"columns": "the atom (and its neighbours), its shortest and longest bonds in Å, C_Q in MHz in r²SCAN, LAK, HSE06 and semicore r²SCAN, and η in r²SCAN", "rows": ["72 (In2Zn2) 1.93 2.22 3.45 3.25 3.61 3.45 0.31", "73 (Ga2Zn2) 1.86 2.08 -3.34 -3.19 -3.43 -3.34 0.54", "74 (InZn3) 1.94 2.08 2.98 2.82 3.07 2.98 0.89", "75 (In3Ga) 1.89 2.37 2.38 2.35 2.40 2.38 0.97", "76 (In2Ga) 1.86 2.22 4.48 4.05 4.77 4.50 0.76", "77 (InGaZn2) 1.97 2.17 -2.95 -2.72 -3.20 -2.96 0.80", "78 (In2Ga) 1.83 2.11 -4.63 -4.42 -4.78 -4.63 0.66", "79 (InGaZn) 1.94 2.16 -4.03 -3.78 -4.28 -4.05 0.13", "80 (In2Zn2) 1.90 2.24 -1.85 -1.76 -1.89 -1.84 0.64", "81 (In3Zn) 2.09 2.29 4.10 3.80 4.31 4.08 0.33", "82 (In4) 2.18 2.32 -2.31 -2.16 -2.50 -2.33 0.74", "83 (In2Zn2) 1.98 2.21 1.99 -1.85 2.14 1.98 0.96", "84 (In2Zn2) 1.94 2.17 4.01 3.68 4.24 4.01 0.27", "85 (InGaZn) 1.89 2.07 4.42 4.10 4.62 4.42 0.35", "86 (InGa2) 1.89 2.13 4.23 4.05 4.41 4.24 0.55", "87 (In2GaZn) 1.81 2.48 -2.98 -2.79 -3.17 -2.99 0.78", "88 (In3Zn) 1.98 2.59 1.70 1.63 1.75 1.69 0.63", "89 (In3Zn) 1.98 2.23 1.33 1.19 1.41 1.33 0.78", "90 (In3Zn) 1.97 2.28 -1.23 -1.23 -1.29 -1.22 0.95", "91 (InGaZn2) 1.84 2.13 -2.23 -2.22 -2.32 -2.24 0.21", "92 (In2GaZn) 1.88 2.23 3.11 2.96 3.24 3.10 0.47", "93 (In2GaZn) 1.84 2.36 3.27 3.13 3.40 3.27 0.64", "94 (In2Zn2) 2.02 2.23 3.99 3.75 4.20 3.98 0.39", "95 (In3) 2.05 2.08 4.41 4.03 4.68 4.40 0.38", "96 (InGaZn) 1.82 2.13 5.08 4.66 5.31 5.08 0.56", "97 (In3Zn) 1.91 2.27 2.44 2.31 2.51 2.42 0.30", "98 (In2Zn) 1.89 2.17 4.86 4.40 5.19 4.86 0.71", "99 (In2GaZn) 1.88 2.27 2.11 -1.94 2.28 2.13 0.92", "100 (In2GaZn) 1.85 2.31 2.44 2.27 2.56 2.44 0.44", "101 (Ga2Zn) 1.82 2.00 5.50 5.17 5.69 5.51 0.16", "102 (In2Zn) 2.03 2.24 -2.47 -2.29 -2.71 -2.48 0.27", "103 (In2Zn) 1.92 2.13 5.39 4.96 5.70 5.38 0.91", "104 (InGaZn2) 1.90 2.17 -3.02 -2.90 -3.10 -3.04 0.48", "105 (In2Zn) 1.88 2.10 4.95 4.61 5.18 4.95 0.56", "106 (In4) 2.07 2.54 3.19 2.94 3.38 3.17 0.71", "107 (In2Zn2) 1.98 2.18 2.52 2.41 2.64 2.51 0.75", "108 (In2Zn) 1.87 2.06 3.38 3.01 3.62 3.39 0.79", "109 (In4) 2.08 2.23 1.13 1.14 1.15 1.12 0.52", "110 (In3) 2.08 2.18 5.02 4.61 5.33 5.03 0.73", "111 (In3Zn) 2.00 2.20 0.55 0.55 0.54 0.52 0.80", "112 (In4) 2.16 2.21 2.23 2.17 2.30 2.22 0.61", "113 (In2Ga) 1.99 2.32 4.48 4.28 4.68 4.48 0.60", "114 (In2Zn) 2.05 2.20 3.25 3.03 3.44 3.23 0.16", "115 (In3Zn) 2.05 2.40 4.20 3.93 4.43 4.19 0.15", "116 (In2Zn2) 1.92 2.23 -1.77 -1.71 -1.87 -1.78 0.40", "117 (In2GaZn) 2.02 2.24 1.93 1.85 2.01 1.92 0.74", "118 (In2Zn2) 1.91 2.37 -2.43 -2.29 -2.55 -2.42 0.55", "119 (InGa2Zn) 1.82 2.26 -2.98 -2.91 -3.04 -2.99 0.65", "120 (In3Ga) 2.13 2.38 3.41 3.24 3.60 3.41 0.19", "121 (In2Zn2) 1.98 2.21 -1.69 -1.58 -1.79 -1.69 0.70", "122 (InGaZn2) 1.95 2.24 1.45 1.42 1.42 1.44 0.82", "123 (In3Zn) 1.95 2.25 -1.85 -1.84 -1.91 -1.85 0.58", "124 (InZn3) 1.89 2.30 2.05 1.91 2.09 2.03 0.12", "125 (In2Zn2) 1.98 2.17 3.14 2.99 3.23 3.12 0.91", "126 (In2Zn) 1.93 2.09 5.15 4.76 5.41 5.15 0.23", "127 (In3) 2.13 2.18 5.97 5.49 6.32 5.98 0.36", "128 (In3Zn) 2.10 2.35 -1.33 -1.25 -1.47 -1.34 0.91", "129 (In3Zn) 2.07 2.31 -2.53 -2.45 -2.62 -2.51 0.98", "130 (In2Ga) 1.84 2.14 5.08 4.80 5.30 5.08 0.30", "131 (In3Ga) 2.11 2.26 -2.48 -2.27 -2.65 -2.48 0.91", "132 (In2GaZn) 1.95 2.43 2.60 2.36 2.78 2.59 0.88", "133 (InGa3) 1.95 2.26 1.69 1.61 1.77 1.69 0.63", "134 (InZn3) 1.95 2.09 3.26 3.09 3.36 3.25 0.46", "135 (InGaZn2) 1.91 2.13 -2.10 -2.01 -2.26 -2.11 0.77", "136 (In2Zn2) 1.94 2.42 -2.65 -2.56 -2.84 -2.66 0.35", "137 (In2Ga) 1.84 2.18 4.48 4.16 4.71 4.49 0.35", "138 (In2Ga2) 1.91 2.28 -2.60 -2.55 -2.61 -2.60 0.39", "139 (In3) 2.04 2.36 5.11 4.80 5.40 5.12 0.76", "140 (InGa2Zn) 1.90 2.11 3.21 3.06 3.31 3.20 0.57", "141 (In3Zn) 2.04 2.25 -2.75 -2.59 -2.94 -2.74 0.24", "142 (In3Zn) 2.05 2.45 -2.50 -2.37 -2.66 -2.50 0.84", "143 (In3Zn) 1.94 2.27 -3.13 -3.02 -3.29 -3.10 0.88", "144 (In2Ga) 1.83 2.22 4.61 4.36 4.81 4.61 0.55", "145 (In2Ga) 1.90 2.20 5.09 4.65 5.39 5.11 0.11", "146 (InZn2) 1.88 2.14 -1.71 -1.61 1.76 -1.71 0.91", "147 (In2Zn2) 1.88 2.22 -3.25 -3.03 -3.41 -3.24 0.83", "148 (In2GaZn) 1.88 2.16 2.93 2.81 3.04 2.93 0.33", "149 (GaZn3) 1.97 2.04 -2.15 -2.02 -2.21 -2.14 0.10", "150 (InGa2Zn) 1.94 2.19 -3.20 -3.07 -3.32 -3.20 0.26", "151 (InGaZn) 1.84 2.13 5.10 -4.80 5.32 5.10 0.98", "152 (In3Zn) 1.95 2.26 2.74 2.53 2.83 2.72 0.43", "153 (In2Ga) 1.84 2.21 -3.60 -3.45 -3.68 -3.60 0.91", "154 (In2Zn) 1.89 2.12 4.00 3.67 4.22 4.00 0.31", "155 (In2GaZn) 1.86 2.20 -2.32 -2.24 -2.40 -2.32 0.55", "156 (In4) 2.10 2.30 1.55 1.57 1.51 1.54 0.48", "157 (InZn3) 1.91 2.28 -2.19 -2.12 -2.33 -2.19 0.97", "158 (In2Ga) 1.82 2.08 5.73 5.27 5.99 5.72 0.68", "159 (In2Ga) 1.86 2.23 6.77 6.36 7.00 6.78 0.45", "160 (In2Zn2) 1.93 2.19 -2.12 -2.04 -2.18 -2.10 0.55", "161 (In3Zn) 1.98 2.24 2.34 2.22 2.37 2.31 0.37", "162 (InGaZn2) 1.86 2.21 -3.10 -3.03 -3.22 -3.11 0.80", "163 (InGaZn2) 1.94 2.19 -3.57 -3.43 -3.74 -3.57 0.29", "164 (InGaZn) 1.82 2.26 3.96 3.70 4.13 3.97 0.37", "165 (In2Ga) 1.82 2.10 4.66 4.27 4.92 4.66 0.31", "166 (In2Ga) 1.85 2.45 -3.13 -2.91 -3.33 -3.13 0.58", "167 (In3Ga) 1.90 2.38 -3.25 -3.12 -3.40 -3.24 0.93"], "mean_size_of_C_Q_MHz": {"all": {"r²SCAN": 3.21, "LAK": 3.02, "HSE06": 3.36, "semicore r²SCAN": 3.21}, "the 32 with 3 metals": {"r²SCAN": 4.52, "LAK": 4.2, "HSE06": 4.75, "semicore r²SCAN": 4.53}, "the 64 with 4 metals": {"r²SCAN": 2.55, "LAK": 2.43, "HSE06": 2.66, "semicore r²SCAN": 2.55}}}, "run_times": ["r²SCAN ground state, with core levels and field gradients, in VASP (168 atoms): 549 s on 16 vCPUs (AMD EPYC).", "LAK ground state, with core levels and field gradients, in VASP (168 atoms): 531 s on 16 vCPUs (AMD EPYC).", "HSE06 ground state, with core levels and field gradients, in VASP (168 atoms): 2,509 s on 16 vCPUs (Intel Xeon).", "semicore r²SCAN ground state, with core levels and field gradients, in VASP (168 atoms): 3,763 s on 16 vCPUs (AMD EPYC)."]}